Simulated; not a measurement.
{"formula": "C5H13ClN2O2S", "space_group": "P2_1/m", "property": "effective masses", "method": {"name": "r²SCAN+rVV10 without spin–orbit coupling or phonons, as the bare bands' conductivity masses, averaged over each edge's carriers at 300 K", "program": "The DFT code and BoltzTraP2 26.3.1"}, "notes": ["A carrier's mass is the harmonic mean over directions.", "The distance to the next band is the least at one k-point, among the states within 0.1 eV of the edge.", "Values are capped at 50 mₑ. A heavier mass is only rough, and the interpolation's noise can make it far too light.", "Coordinates of k are in the reciprocal axes of the conventional cell.", "The remaining notes are on the crystal's structure and ground state.", "In a crystal of molecules, the gap in r²SCAN+rVV10 was typically 35 to 45% narrower than by G₀W₀ in our tests."], "caution": "Some of these results are doubtful; see the notes after them.", "values": {"electron_mass_mₑ": 1.1, "electron_masses_by_direction_mₑ": {"at 5° from c": 0.78, "along b": 0.98, "at 5° from the normal to the bc plane": 2.0}, "electron_density_of_states_mass_mₑ": 1.1, "effective_density_of_conduction_states_at_300_K_per_cm3": 3e+19, "conduction_bottom_at": "Γ", "distance_to_the_next_conduction_band_eV": 0.47, "hole_mass_mₑ": 4.2, "hole_masses_by_direction_mₑ": {"at 8° from [10−1]": 2.0, "at 8° from [101]": 4.9, "along b": "over 50"}, "hole_density_of_states_mass_mₑ": 9.1, "effective_density_of_valence_states_at_300_K_per_cm3": 6.9e+20, "valence_top_at": "near k = (0, 0.33, 0)", "distance_to_the_next_valence_band_eV": 0.0}, "structure": {"cell": {"a": 5.996, "b": 9.018, "c": 7.88, "beta": 101.17}, "sites": [["C", "2e", 0.1091, 0.25, 0.497], ["C", "4f", 0.2487, 0.6134, 0.2861], ["C", "4f", 0.3803, 0.6143, 0.1409], ["H", "2e", 0.1778, 0.25, 0.3781], ["H", "2e", 0.5685, 0.25, 0.0579], ["H", "2e", 0.8421, 0.25, 0.0264], ["H", "4f", 0.0667, 0.6021, 0.2316], ["H", "4f", 0.16, 0.1498, 0.5718], ["H", "4f", 0.3045, 0.5181, 0.368], ["H", "4f", 0.3302, 0.5177, 0.0595], ["H", "4f", 0.4368, 0.1123, 0.8109], ["O", "4f", 0.257, 0.6124, 0.6575], ["N", "2e", 0.6705, 0.25, 0.9664], ["N", "2e", 0.7036, 0.25, 0.6096], ["S", "2e", 0.8107, 0.25, 0.4313], ["Cl", "2e", 0.1928, 0.25, 0.0684]], "relaxed_in": "r²SCAN+rVV10", "starting_structure": "a measured one from the Crystallography Open Database"}, "ground_state": {"method": "r²SCAN+rVV10", "program": "dft", "energy_above_hull_meV_per_atom": 175, "magnetic_order": "none"}, "notes_on_the_results": {"notes": ["The valence band comes within 0.02 eV of its top at Γ too.", "Holes, whose edge lies at a point near k = (0, 0.33, 0): 2.02 mₑ at 8° from [10−1], 4.92 at 8° from [101] and 100 along b, with a harmonic mean of 4.24. Their band comes within 0.02 eV of that edge at Γ, where the gap counts as direct. Their density-of-states mass, with all bands and valleys, is 9.09 mₑ. At the edge's own wavevector, the next band lies 0.01 eV lower. Among the states within 0.1 eV of the edge, that vertical distance falls to zero."], "on_the_method": {"known_error": "We have no test on crystals of molecules or on bands as narrow as its holes', whose masses depend strongly on the functional, and whose real carriers often hop as small polarons."}}, "run_times": {"this_property": ["r²SCAN+rVV10 single point with band energies, 5 runs (48 atoms, 24 k-points): from 15 s (bands at 42 k-points) to 44 s (bands at 320 k-points) on 16 vCPUs, summing to 2.2 min.", "BoltzTraP2, band interpolation and Boltzmann transport (48 atoms, 8 bands, 520 irreducible k-points): 6 s on 4 vCPUs (AMD EPYC).", "Together these used 36 vCPU-minutes."]}}